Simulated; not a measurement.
{"material": "amorphous Ta₀.₉Sc₀.₁O₂.₄ on Ga₂AsP", "family": "amorphous insulators on silicon, germanium and other cubic channels", "design": {"channel": "Ga2AsP", "host": "Ta", "guest": "Sc", "share": 0.1, "nitrogen": 0}, "what": "one periodic stack of amorphous Ta₀.₉Sc₀.₁O₂.₄ and Ga₂AsP(001), with two interfaces", "formula": "Ga48Sc4Ta32As20O98P20", "method": "A stack is periodic, with two abrupt interfaces on Ga₂AsP(001), and has no native oxide, interlayer, hydrogen or fixed charge. Both of the channel's faces end in Ga. The insulator has just enough extra anions to take the electrons of the faces' cut bonds. The channel is an unstrained, ordered cell of eight atoms, and not a random alloy. The insulator was melted and quenched between the faces by the learned potential PET-MAD, with every mass set to 25 u, under restraints that keep the channel whole, its back bonds free of anions, the anions apart and the film unpolarised. Then r²SCAN relaxed it for up to about eight steps at one k-point, with the channel's inner planes held, and lined up the two sides by the potentials at their atoms. The insulator's edges are medians over 6 cells of the glass alone, which PET-MAD quenched and r²SCAN relaxed. They are from PBE0 with 1/ε∞ of exact exchange, in one snapshot of PET-MAD's zero-point and 300 K vibrations. The channel's edges are HSE06's at r²SCAN's lattice, with the valence edge raised as spin–orbit coupling raises r²SCAN's. The code is our DFT code, but for the channel's lattice and spin–orbit shift and the glass's ε∞, which are VASP's.", "check_against_measurements": {"summary": "This method failed its check, against internal photoemission from one group on 12 channels and photoemission from seven groups on silicon. Between channels, a change in the insulator's conduction edge over the channel's valence edge was 0.68 eV off (root mean square), where 0.5 was allowed and predicting no change gives 0.70. A change of insulator was 0.69 eV off for electrons, against 0.64, and 0.87 for holes, against 0.92. Without silica, both were about twice as far off as predicting no change. Against internal photoemission, the conduction edges of insulators other than silica lay 0.5 eV too low on silicon, on average, and 0.5 eV too high on germanium. Barriers for holes were 0.7 eV too high on average, and Al₂O₃'s and HfO₂'s on silicon 0.9 to 2.3 eV too high. Nine of the alloy channels weren't compared, SiGe among them. The channel's gap, which the barrier for electrons subtracts, is unchecked, as are the density, the permittivity and the bonds.", "properties": {}}, "caveats": ["The potential feels no long-range field, and it sets where the ions near the interface end up, and so the interface's dipole. Melting eight pairs again in r²SCAN moved their mean barriers by up to 0.7 eV, and the standard errors leave that out.", "A stack has a gap if r²SCAN gives it over 0.3 eV at its one k-point. The others are averaged in, and the mean is unsound if they are the majority.", "By our own rule, a cell is partly crystallised if its cations' strongest Bragg peak is over half a perfect crystal's. Glassy ones have 0.15 to 0.4 of it, and some lie between.", "The hybrid's gaps of these glasses can miss those of real films by about 2 eV either way. Silica's is 9.9 eV against a measured 8.9 (Afanas'ev and Stesmans, 2000)."], "this_stack": {"electron_barrier_ev": 0.965, "hole_barrier_ev": 2.795, "r2scan_gap_at_one_k_point_ev": 2.031}, "mean_of_all_stacks": {"electron_barrier_ev": 0.816, "hole_barrier_ev": 2.943, "percent_with_a_gap": 100.0}, "partly_crystallised": false, "strongest_bragg_peak_of_the_cations": 0.209, "mean_atom_of_the_channel_faces": {"bonds_to_insulator_anions": 2.125, "bonds_to_insulator_cations": 0.0, "bonds_along_the_face": 0.0, "share_with_under_four_bonds": 0.0}, "largest_force_left_ev_angstrom": 0.154, "quench_ps": 13.8, "structure_from_learned_potential": {"lattice_angstrom": [[11.115, 0.0, 0.0], [0.0, 11.115, 0.0], [0.0, 0.0, 33.101]], "sites_fractional": [["Ga", 0.0444, 0.0447, 0.4246], ["Ga", 0.2546, 0.2522, 0.4148], ["Ga", 0.9749, 0.46, 0.4266], ["Ga", 0.266, 0.7734, 0.4114], ["Ga", 0.479, 0.9869, 0.4174], ["Ga", 0.7617, 0.2583, 0.4204], ["Ga", 0.4682, 0.4417, 0.4219], ["Ga", 0.7547, 0.7598, 0.4232], ["P", 0.1215, 0.3797, 0.3796], ["As", 0.3776, 0.1247, 0.3725], ["P", 0.119, 0.8841, 0.378], ["As", 0.3899, 0.6202, 0.3798], ["P", 0.6232, 0.3665, 0.3794], ["As", 0.8847, 0.1262, 0.3794], ["P", 0.633, 0.884, 0.3805], ["As", 0.8706, 0.6144, 0.383], ["Ga", 0.0062, 0.2533, 0.3361], ["Ga", 0.2427, 0.999, 0.3345], ["Ga", 0.0008, 0.7468, 0.3384], ["Ga", 0.2477, 0.5064, 0.3376], ["Ga", 0.5084, 0.2487, 0.3342], ["Ga", 0.7509, 0.0049, 0.3365], ["Ga", 0.5113, 0.7504, 0.3371], ["Ga", 0.7424, 0.4995, 0.3372], ["P", 0.125, 0.125, 0.2938], ["As", 0.375, 0.375, 0.2938], ["P", 0.125, 0.625, 0.2938], ["As", 0.375, 0.875, 0.2938], ["P", 0.625, 0.125, 0.2938], ["As", 0.875, 0.375, 0.2938], ["P", 0.625, 0.625, 0.2938], ["As", 0.875, 0.875, 0.2938], ["Ga", 0.0044, 0.0, 0.2518], ["Ga", 0.2456, 0.25, 0.2518], ["Ga", 0.0044, 0.5, 0.2518], ["Ga", 0.2456, 0.75, 0.2518], ["Ga", 0.5044, 0.0, 0.2518], ["Ga", 0.7456, 0.25, 0.2518], ["Ga", 0.5044, 0.5, 0.2518], ["Ga", 0.7456, 0.75, 0.2518], ["P", 0.125, 0.375, 0.2099], ["As", 0.375, 0.125, 0.2099], ["P", 0.125, 0.875, 0.2099], ["As", 0.375, 0.625, 0.2099], ["P", 0.625, 0.375, 0.2099], ["As", 0.875, 0.125, 0.2099], ["P", 0.625, 0.875, 0.2099], ["As", 0.875, 0.625, 0.2099], ["Ga", 0.0044, 0.25, 0.1679], ["Ga", 0.2456, 0.0, 0.1679], ["Ga", 0.0044, 0.75, 0.1679], ["Ga", 0.2456, 0.5, 0.1679], ["Ga", 0.5044, 0.25, 0.1679], ["Ga", 0.7456, 0.0, 0.1679], ["Ga", 0.5044, 0.75, 0.1679], ["Ga", 0.7456, 0.5, 0.1679], ["P", 0.125, 0.125, 0.1259], ["As", 0.375, 0.375, 0.1259], ["P", 0.125, 0.625, 0.1259], ["As", 0.375, 0.875, 0.1259], ["P", 0.625, 0.125, 0.1259], ["As", 0.875, 0.375, 0.1259], ["P", 0.625, 0.625, 0.1259], ["As", 0.875, 0.875, 0.1259], ["Ga", 0.0127, 0.998, 0.0815], ["Ga", 0.2452, 0.2446, 0.0841], ["Ga", 0.0065, 0.5002, 0.0863], ["Ga", 0.2466, 0.7525, 0.0801], ["Ga", 0.5034, 0.0005, 0.0814], ["Ga", 0.7466, 0.2437, 0.084], ["Ga", 0.5039, 0.5013, 0.0852], ["Ga", 0.7443, 0.753, 0.0837], ["P", 0.1208, 0.3721, 0.0458], ["As", 0.3667, 0.1226, 0.0381], ["P", 0.1376, 0.8815, 0.0332], ["As", 0.3848, 0.6231, 0.0409], ["P", 0.6145, 0.3688, 0.0427], ["As", 0.8935, 0.1395, 0.0437], ["P", 0.6285, 0.8774, 0.0385], ["As", 0.8856, 0.6299, 0.0449], ["Ga", 0.9962, 0.2989, 0.9913], ["Ga", 0.2774, 0.0078, 0.9783], ["Ga", 0.9877, 0.7699, 0.9986], ["Ga", 0.2503, 0.4841, 0.0057], ["Ga", 0.4631, 0.2773, 0.9979], ["Ga", 0.7847, 0.9972, 0.0058], ["Ga", 0.5359, 0.7215, 0.998], ["Ga", 0.7476, 0.5019, 0.0114], ["O", 0.8098, 0.5066, 0.7384], ["Ta", 0.9254, 0.6943, 0.6799], ["O", 0.6363, 0.8909, 0.6796], ["O", 0.3535, 0.8934, 0.4402], ["O", 0.8795, 0.7926, 0.4593], ["O", 0.7293, 0.5813, 0.5116], ["Ta", 0.4649, 0.5163, 0.8174], ["Ta", 0.9154, 0.3962, 0.7168], ["O", 0.9658, 0.5299, 0.6812], ["O", 0.6555, 0.6064, 0.9808], ["O", 0.942, 0.0322, 0.4723], ["O", 0.7699, 0.7566, 0.8041], ["O", 0.1811, 0.1254, 0.4413], ["O", 0.2202, 0.4416, 0.5061], ["Ta", 0.9302, 0.7961, 0.8042], ["O", 0.2281, 0.4765, 0.9003], ["Ta", 0.8897, 0.5219, 0.521], ["O", 0.1183, 0.0484, 0.8623], ["O", 0.9696, 0.1676, 0.9569], ["O", 0.6232, 0.1861, 0.8156], ["O", 0.0057, 0.5323, 0.4778], ["Ta", 0.0978, 0.5746, 0.929], ["Ta", 0.9275, 0.1089, 0.6613], ["O", 0.4957, 0.7115, 0.9432], ["O", 0.8972, 0.2038, 0.8338], ["O", 0.0924, 0.2588, 0.894], ["O", 0.2568, 0.7152, 0.5839], ["O", 0.7206, 0.1082, 0.9659], ["O", 0.2958, 0.4606, 0.7933], ["O", 0.0301, 0.1504, 0.5402], ["O", 0.0672, 0.1549, 0.6259], ["O", 0.8075, 0.2722, 0.9017], ["O", 0.9744, 0.9545, 0.911], ["O", 0.0258, 0.9414, 0.7921], ["Ta", 0.926, 0.3627, 0.8662], ["O", 0.0598, 0.4108, 0.8306], ["Ta", 0.1782, 0.0213, 0.8052], ["O", 0.3174, 0.071, 0.597], ["O", 0.4902, 0.2615, 0.5275], ["O", 0.1895, 0.9442, 0.9305], ["Ta", 0.4151, 0.637, 0.5842], ["O", 0.9721, 0.647, 0.7887], ["Ta", 0.2031, 0.6105, 0.4903], ["O", 0.8626, 0.872, 0.9807], ["O", 0.5439, 0.0851, 0.8837], ["O", 0.3586, 0.3413, 0.4447], ["O", 0.449, 0.8159, 0.6131], ["O", 0.9844, 0.7531, 0.6331], ["Ta", 0.5917, 0.1374, 0.5092], ["O", 0.6192, 0.7312, 0.456], ["O", 0.5236, 0.6061, 0.6256], ["O", 0.0694, 0.7652, 0.7089], ["O", 0.3192, 0.8147, 0.7225], ["O", 0.1371, 0.941, 0.5786], ["Ta", 0.3085, 0.9061, 0.5971], ["O", 0.5253, 0.6926, 0.5465], ["O", 0.7606, 0.68, 0.6601], ["Ta", 0.2394, 0.3235, 0.9225], ["Ta", 0.1595, 0.3664, 0.7901], ["Ta", 0.2978, 0.0065, 0.4883], ["O", 0.7458, 0.1425, 0.5422], ["O", 0.8426, 0.8054, 0.7232], ["Ta", 0.075, 0.0978, 0.9195], ["O", 0.2126, 0.1549, 0.9526], ["O", 0.1758, 0.6077, 0.9777], ["Ta", 0.464, 0.7644, 0.7429], ["Ta", 0.6976, 0.0096, 0.5862], ["O", 0.2387, 0.897, 0.6514], ["Ta", 0.1479, 0.1257, 0.5788], ["Ta", 0.7295, 0.9275, 0.7262], ["O", 0.5775, 0.8853, 0.7555], ["O", 0.4731, 0.0643, 0.4696], ["O", 0.9267, 0.8661, 0.5442], ["Sc", 0.7844, 0.5719, 0.7933], ["O", 0.8325, 0.2747, 0.7537], ["Ta", 0.569, 0.6263, 0.4949], ["O", 0.6781, 0.9108, 0.9258], ["Ta", 0.7802, 0.1752, 0.7955], ["Ta", 0.1697, 0.8977, 0.7031], ["Ta", 0.122, 0.8606, 0.8825], ["O", 0.1766, 0.6512, 0.4376], ["Ta", 0.4603, 0.185, 0.8448], ["O", 0.9654, 0.4863, 0.9028], ["O", 0.1474, 0.9284, 0.4787], ["O", 0.3364, 0.92, 0.5333], ["O", 0.8492, 0.0488, 0.6161], ["O", 0.2771, 0.1585, 0.5152], ["O", 0.8811, 0.3376, 0.4493], ["O", 0.9782, 0.6998, 0.9462], ["O", 0.4369, 0.9796, 0.9607], ["O", 0.3891, 0.4789, 0.5626], ["O", 0.7005, 0.1825, 0.4668], ["O", 0.1673, 0.7037, 0.8968], ["Sc", 0.8431, 0.8226, 0.9211], ["O", 0.2136, 0.9977, 0.7496], ["O", 0.7338, 0.6793, 0.902], ["O", 0.9588, 0.6029, 0.5622], ["O", 0.8814, 0.3644, 0.5346], ["O", 0.3437, 0.3734, 0.9718], ["O", 0.1047, 0.732, 0.515], ["O", 0.4261, 0.6638, 0.7869], ["O", 0.1037, 0.3959, 0.9585], ["O", 0.5065, 0.5673, 0.8704], ["O", 0.8007, 0.057, 0.6978], ["O", 0.5853, 0.9933, 0.538], ["O", 0.4593, 0.3456, 0.8265], ["O", 0.0408, 0.0094, 0.6887], ["Ta", 0.7197, 0.2883, 0.9475], ["O", 0.642, 0.4305, 0.9309], ["Ta", 0.6014, 0.6012, 0.9194], ["O", 0.3559, 0.0845, 0.8188], ["O", 0.2312, 0.2882, 0.5759], ["O", 0.5403, 0.482, 0.4702], ["O", 0.6099, 0.5153, 0.7934], ["O", 0.3541, 0.2463, 0.8881], ["Ta", 0.6136, 0.7534, 0.6453], ["Sc", 0.8856, 0.2, 0.5083], ["Sc", 0.0536, 0.7629, 0.5767], ["O", 0.967, 0.795, 0.8604], ["O", 0.9045, 0.2757, 0.6755], ["O", 0.6853, 0.841, 0.6021], ["O", 0.5972, 0.0843, 0.6166], ["O", 0.8342, 0.3703, 0.9822], ["O", 0.2185, 0.8704, 0.8353], ["O", 0.8187, 0.4456, 0.8359], ["Ta", 0.3254, 0.333, 0.5335], ["O", 0.5317, 0.6902, 0.6998], ["O", 0.3646, 0.6467, 0.4923], ["O", 0.0686, 0.3887, 0.7423], ["Ta", 0.5763, 0.0363, 0.9363], ["Ta", 0.985, 0.8743, 0.4933], ["O", 0.166, 0.2015, 0.7958], ["O", 0.5475, 0.2239, 0.9517], ["O", 0.7806, 0.0176, 0.7763]]}, "structure_after_r2scan": {"lattice_angstrom": [[11.115, 0.0, 0.0], [0.0, 11.115, 0.0], [0.0, 0.0, 33.101]], "sites_fractional": [["Ga", 0.0429, 0.0454, 0.4229], ["Ga", 0.2602, 0.2523, 0.4162], ["Ga", 0.97, 0.4521, 0.4252], ["Ga", 0.2644, 0.7726, 0.4125], ["Ga", 0.4776, 0.9831, 0.4186], ["Ga", 0.7578, 0.2552, 0.4201], ["Ga", 0.469, 0.4505, 0.4247], ["Ga", 0.7616, 0.7647, 0.4201], ["P", 0.1235, 0.3773, 0.3805], ["As", 0.3798, 0.1232, 0.3734], ["P", 0.119, 0.8831, 0.3782], ["As", 0.3884, 0.6205, 0.3806], ["P", 0.621, 0.3697, 0.3805], ["As", 0.8826, 0.1264, 0.3784], ["P", 0.6307, 0.8831, 0.38], ["As", 0.8721, 0.6121, 0.3825], ["Ga", 0.0068, 0.253, 0.3358], ["Ga", 0.2429, 0.9994, 0.3348], ["Ga", 0.0018, 0.7462, 0.338], ["Ga", 0.2468, 0.5056, 0.3377], ["Ga", 0.5088, 0.2493, 0.3346], ["Ga", 0.7496, 0.0048, 0.3359], ["Ga", 0.5103, 0.7494, 0.3368], ["Ga", 0.7414, 0.4987, 0.337], ["P", 0.125, 0.125, 0.2938], ["As", 0.375, 0.375, 0.2938], ["P", 0.125, 0.625, 0.2938], ["As", 0.375, 0.875, 0.2938], ["P", 0.625, 0.125, 0.2938], ["As", 0.875, 0.375, 0.2938], ["P", 0.625, 0.625, 0.2938], ["As", 0.875, 0.875, 0.2938], ["Ga", 0.0044, 0.0, 0.2518], ["Ga", 0.2456, 0.25, 0.2518], ["Ga", 0.0044, 0.5, 0.2518], ["Ga", 0.2456, 0.75, 0.2518], ["Ga", 0.5044, 0.0, 0.2518], ["Ga", 0.7456, 0.25, 0.2518], ["Ga", 0.5044, 0.5, 0.2518], ["Ga", 0.7456, 0.75, 0.2518], ["P", 0.125, 0.375, 0.2099], ["As", 0.375, 0.125, 0.2099], ["P", 0.125, 0.875, 0.2099], ["As", 0.375, 0.625, 0.2099], ["P", 0.625, 0.375, 0.2099], ["As", 0.875, 0.125, 0.2099], ["P", 0.625, 0.875, 0.2099], ["As", 0.875, 0.625, 0.2099], ["Ga", 0.0044, 0.25, 0.1679], ["Ga", 0.2456, 0.0, 0.1679], ["Ga", 0.0044, 0.75, 0.1679], ["Ga", 0.2456, 0.5, 0.1679], ["Ga", 0.5044, 0.25, 0.1679], ["Ga", 0.7456, 0.0, 0.1679], ["Ga", 0.5044, 0.75, 0.1679], ["Ga", 0.7456, 0.5, 0.1679], ["P", 0.125, 0.125, 0.1259], ["As", 0.375, 0.375, 0.1259], ["P", 0.125, 0.625, 0.1259], ["As", 0.375, 0.875, 0.1259], ["P", 0.625, 0.125, 0.1259], ["As", 0.875, 0.375, 0.1259], ["P", 0.625, 0.625, 0.1259], ["As", 0.875, 0.875, 0.1259], ["Ga", 0.0117, 0.9998, 0.0811], ["Ga", 0.2438, 0.2458, 0.0839], ["Ga", 0.0061, 0.5003, 0.0859], ["Ga", 0.2445, 0.7534, 0.0798], ["Ga", 0.4996, 0.0034, 0.0812], ["Ga", 0.7429, 0.2472, 0.0838], ["Ga", 0.5009, 0.5032, 0.0851], ["Ga", 0.7426, 0.7532, 0.0835], ["P", 0.1163, 0.3693, 0.0453], ["As", 0.359, 0.1202, 0.0373], ["P", 0.1319, 0.8807, 0.0316], ["As", 0.3805, 0.6237, 0.0401], ["P", 0.6078, 0.3693, 0.0426], ["As", 0.8882, 0.1396, 0.0432], ["P", 0.6239, 0.8782, 0.0388], ["As", 0.8806, 0.6269, 0.0444], ["Ga", 0.9854, 0.2866, 0.9907], ["Ga", 0.2598, 0.0036, 0.9761], ["Ga", 0.9786, 0.7677, 0.9982], ["Ga", 0.2446, 0.4842, 0.0058], ["Ga", 0.4537, 0.2768, 0.9978], ["Ga", 0.7751, 0.9991, 0.005], ["Ga", 0.5318, 0.7238, 0.9977], ["Ga", 0.7399, 0.5017, 0.0103], ["O", 0.7789, 0.5024, 0.7376], ["Ta", 0.9034, 0.7, 0.6789], ["O", 0.6274, 0.898, 0.6777], ["O", 0.352, 0.8892, 0.442], ["O", 0.8865, 0.8055, 0.4545], ["O", 0.7586, 0.5794, 0.5227], ["Ta", 0.4497, 0.5155, 0.8173], ["Ta", 0.8922, 0.3999, 0.7169], ["O", 0.9429, 0.5374, 0.682], ["O", 0.6522, 0.6113, 0.9803], ["O", 0.9345, 0.0432, 0.4693], ["O", 0.7506, 0.7555, 0.8029], ["O", 0.1805, 0.1235, 0.4397], ["O", 0.2079, 0.4357, 0.5031], ["Ta", 0.9061, 0.8032, 0.7911], ["O", 0.2144, 0.4729, 0.901], ["Ta", 0.9121, 0.5049, 0.5273], ["O", 0.0937, 0.0465, 0.8573], ["O", 0.9553, 0.1562, 0.9544], ["O", 0.6097, 0.1875, 0.8149], ["O", 0.9974, 0.5247, 0.4776], ["Ta", 0.083, 0.5716, 0.9283], ["Ta", 0.9051, 0.1169, 0.6624], ["O", 0.485, 0.7097, 0.9437], ["O", 0.883, 0.2025, 0.8336], ["O", 0.0785, 0.2545, 0.8925], ["O", 0.2508, 0.7316, 0.5895], ["O", 0.707, 0.1109, 0.9666], ["O", 0.2835, 0.4633, 0.7908], ["O", 0.0199, 0.1355, 0.5385], ["O", 0.0425, 0.1697, 0.6267], ["O", 0.7927, 0.275, 0.9003], ["O", 0.959, 0.9435, 0.9069], ["O", 0.0265, 0.9414, 0.7812], ["Ta", 0.9161, 0.3602, 0.8651], ["O", 0.0513, 0.4123, 0.8306], ["Ta", 0.1665, 0.0263, 0.8014], ["O", 0.2937, 0.0823, 0.5979], ["O", 0.4826, 0.2623, 0.5273], ["O", 0.1732, 0.9441, 0.9258], ["Ta", 0.385, 0.6325, 0.5723], ["O", 0.9456, 0.6505, 0.7797], ["Ta", 0.1654, 0.6079, 0.4942], ["O", 0.8554, 0.8729, 0.9812], ["O", 0.5338, 0.0838, 0.8835], ["O", 0.3646, 0.3425, 0.4471], ["O", 0.444, 0.8617, 0.6197], ["O", 0.9587, 0.7491, 0.6302], ["Ta", 0.5832, 0.1389, 0.5088], ["O", 0.648, 0.7427, 0.4611], ["O", 0.4976, 0.6331, 0.6158], ["O", 0.0427, 0.7787, 0.7067], ["O", 0.2845, 0.8112, 0.7276], ["O", 0.1171, 0.9438, 0.5827], ["Ta", 0.2975, 0.9149, 0.6007], ["O", 0.5186, 0.693, 0.5398], ["O", 0.7378, 0.6874, 0.6616], ["Ta", 0.2242, 0.319, 0.9232], ["Ta", 0.1455, 0.3711, 0.7881], ["Ta", 0.2906, 0.0043, 0.4881], ["O", 0.7388, 0.1413, 0.5417], ["O", 0.8235, 0.8162, 0.7257], ["Ta", 0.06, 0.0904, 0.9161], ["O", 0.1946, 0.1504, 0.9518], ["O", 0.1649, 0.6015, 0.9764], ["Ta", 0.4386, 0.7701, 0.7418], ["Ta", 0.6897, 0.0108, 0.5853], ["O", 0.2231, 0.9127, 0.6553], ["Ta", 0.1258, 0.1273, 0.5815], ["Ta", 0.7046, 0.9368, 0.7254], ["O", 0.5506, 0.8953, 0.7527], ["O", 0.468, 0.0637, 0.4695], ["O", 0.9051, 0.8742, 0.5439], ["Sc", 0.7656, 0.5731, 0.793], ["O", 0.8188, 0.2723, 0.7538], ["Ta", 0.6133, 0.6305, 0.4992], ["O", 0.6647, 0.911, 0.9291], ["Ta", 0.7666, 0.1723, 0.7954], ["Ta", 0.1492, 0.9109, 0.7054], ["Ta", 0.1049, 0.8572, 0.8754], ["O", 0.185, 0.6536, 0.4422], ["Ta", 0.4467, 0.1842, 0.8452], ["O", 0.9513, 0.4814, 0.903], ["O", 0.1377, 0.9326, 0.4788], ["O", 0.3214, 0.9277, 0.5358], ["O", 0.8388, 0.0426, 0.6176], ["O", 0.2744, 0.1612, 0.5104], ["O", 0.8779, 0.333, 0.4497], ["O", 0.9624, 0.6941, 0.9467], ["O", 0.4211, 0.9797, 0.9599], ["O", 0.3719, 0.4678, 0.5631], ["O", 0.6947, 0.1827, 0.4666], ["O", 0.1408, 0.7004, 0.8934], ["Sc", 0.8267, 0.8219, 0.923], ["O", 0.2155, 0.0197, 0.7459], ["O", 0.7215, 0.6803, 0.9007], ["O", 0.0129, 0.5783, 0.5626], ["O", 0.8935, 0.3485, 0.5385], ["O", 0.3307, 0.3694, 0.9717], ["O", 0.0714, 0.7429, 0.5138], ["O", 0.421, 0.6639, 0.7851], ["O", 0.0877, 0.3874, 0.9582], ["O", 0.493, 0.5695, 0.8699], ["O", 0.7764, 0.0706, 0.6994], ["O", 0.5764, 0.9947, 0.5377], ["O", 0.4409, 0.3463, 0.8285], ["O", 0.0192, 0.0234, 0.6903], ["Ta", 0.7076, 0.2889, 0.9468], ["O", 0.6271, 0.4323, 0.932], ["Ta", 0.5896, 0.6016, 0.9186], ["O", 0.3433, 0.0862, 0.8183], ["O", 0.2066, 0.2862, 0.5711], ["O", 0.5431, 0.5069, 0.4717], ["O", 0.5949, 0.5056, 0.7942], ["O", 0.3402, 0.2405, 0.8891], ["Ta", 0.5901, 0.7615, 0.6423], ["Sc", 0.8775, 0.1934, 0.5061], ["Sc", 0.0374, 0.7768, 0.5767], ["O", 0.9632, 0.8066, 0.8461], ["O", 0.8778, 0.2852, 0.6744], ["O", 0.6735, 0.8407, 0.5998], ["O", 0.5943, 0.0904, 0.6158], ["O", 0.8224, 0.3662, 0.9816], ["O", 0.2111, 0.8758, 0.831], ["O", 0.8125, 0.4465, 0.8343], ["Ta", 0.3101, 0.3262, 0.5303], ["O", 0.5016, 0.7054, 0.6958], ["O", 0.3068, 0.6544, 0.5172], ["O", 0.0453, 0.3957, 0.7424], ["Ta", 0.5612, 0.0379, 0.9367], ["Ta", 0.9727, 0.8867, 0.4934], ["O", 0.1531, 0.2065, 0.7939], ["O", 0.5344, 0.2237, 0.9512], ["O", 0.771, 0.0109, 0.7785]]}, "definitions": "The barrier for holes is the channel's valence edge less the insulator's, and that for electrons is the insulator's conduction edge less the channel's. By our own rule, the glass's valence edge passes over one filled level for every 20 anions, which in oxides usually puts it 0.2 to 0.7 eV under the highest, and with nitrogen can put it further. Its conduction edge passes over up to as many empty levels that are spread over fewer than ten atoms.", "run_times": ["r²SCAN and HSE06 on the channel's crystal in our DFT code (8 atoms): 49 s on 16 vCPUs (AMD EPYC).", "melt, quench and vibrations of the glass with PET-MAD, 6 runs (102 atoms): 1,667 to 2,326 s each on 4 vCPUs (AMD EPYC).", "r²SCAN relaxation of the glass in our DFT code, 6 runs (102 atoms): 134 to 610 s each on 16 vCPUs (AMD EPYC, Intel Xeon).", "levels of the glass in our DFT code, once with HSE06 and twice with dielectric-dependent PBE0, 6 runs (102 atoms): 219 to 523 s each on 16 vCPUs (AMD EPYC, Intel Xeon).", "melt and quench of the insulator on the channel with PET-MAD, 10 runs (222 atoms): 832 to 2,370 s each on 16 vCPUs (AMD EPYC).", "r²SCAN relaxation of the stack in our DFT code, 10 runs (222 atoms): 191 to 592 s each on 16 vCPUs (AMD EPYC, Intel Xeon)."]}